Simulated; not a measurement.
{"formula": "K6O3Cl", "space_group": "P2_1/m", "property": "Bader charges", "method": {"name": "r²SCAN+rVV10, with Bader's analysis of the density", "program": "our DFT code", "known_error": "In our tests on over 100 crystals, our DFT code's and VASP's mean charges of an element differed by 0.01 e in the median, and by about 0.3 e at most, in perchlorates, where our DFT code's match a calculation with all the electrons."}, "notes": ["Sites are numbered by element in the order of the structure's list, and are given only where an element's atoms differ by 0.05 e or more.", "A Bader charge is not an oxidation state: in a salt it's usually smaller, and in an alloy it also counts how the atoms share the space.", "Our own script averages the atoms' charges, and gives any maximum of the density on a bond between two like atoms of a non-metal or metalloid to those atoms.", "Electrons between the atoms, as in an electride, count as an atom's unless the density has a maximum there.", "The remaining notes are on the crystal's structure and ground state.", "Without a U, r²SCAN+rVV10 can turn an insulating oxide or halide with moments into a metal.", "r²SCAN+rVV10 can give a metal moments that are too large, or that the real one lacks, and can choose the wrong order."], "values": {"mean_charges_e": {"K": 0.79, "O": -1.3, "Cl": -0.85}, "charges_of_unlike_sites_e": {"O1": -1.28, "O2": -1.25, "O3": -1.38}, "mean_basin_volumes_Å3": {"K": 21.2, "O": 21.7, "Cl": 37.4}}, "structure": {"cell": {"a": 10.669, "b": 4.105, "c": 10.933, "beta": 105.86}, "sites": [["K", "2e", 0.0385, 0.25, 0.4086], ["K", "2e", 0.1135, 0.25, 0.9679], ["K", "2e", 0.3506, 0.25, 0.562], ["K", "2e", 0.5712, 0.25, 0.9178], ["K", "2e", 0.7599, 0.25, 0.2255], ["K", "2e", 0.8127, 0.25, 0.731], ["O", "2e", 0.0182, 0.25, 0.1672], ["O", "2e", 0.3341, 0.25, 0.9186], ["O", "2e", 0.8195, 0.25, 0.4854], ["Cl", "2e", 0.4243, 0.25, 0.3014]], "relaxed_in": "r²SCAN+rVV10", "starting_structure": "a calculated one from the Alexandria database"}, "ground_state": {"method": "r²SCAN+rVV10", "program": "our DFT code", "energy_above_hull_meV_per_atom": 62, "magnetic_order": "ferromagnetic"}, "run_times": {"this_property": ["Our DFT code, r²SCAN+rVV10 single point with Bader charges (20 atoms, 192 k-points, spin-polarised): 5.4 min on 16 vCPUs (Intel Xeon)."]}}